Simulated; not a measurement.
{"formula": "LaAg2Ga2", "space_group": "I4/mmm", "property": "Bader charges", "method": {"name": "r²SCAN, with Bader's analysis of the density", "program": "our DFT code", "known_error": "In our tests on over 100 crystals, our DFT code's and VASP's mean charges of an element differed by 0.01 e in the median, and by about 0.3 e at most, in perchlorates, where our DFT code's match a calculation with all the electrons."}, "notes": ["A Bader charge is not an oxidation state: in a salt it's usually smaller, and in an alloy it also counts how the atoms share the space.", "Our own script averages the atoms' charges, and gives any maximum of the density on a bond between two like atoms of a non-metal or metalloid to those atoms.", "Electrons between the atoms, as in an electride, count as an atom's unless the density has a maximum there."], "structure": {"cell": {"a": 4.492, "c": 10.436}, "sites": [["La", "2a", 0, 0, 0], ["Ag", "4d", 0, 0.5, 0.25], ["Ga", "4e", 0, 0, 0.3829]], "relaxed_in": "r²SCAN", "starting_structure": "a calculated one from the Alexandria database"}, "values": {"mean_charges_e": {"La": 1.56, "Ag": -0.53, "Ga": -0.26}, "mean_basin_volumes_Å3": {"La": 23.4, "Ag": 21.6, "Ga": 19.3}}, "ground_state": {"method": "r²SCAN", "program": "our DFT code", "energy_above_hull_meV_per_atom": 33, "magnetic_order": "none"}, "run_times": {"this_property": ["Our DFT code, r²SCAN single point with Bader charges (5 atoms, 864 k-points): 14 s on 4 vCPUs (AMD EPYC)."]}}